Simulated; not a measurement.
{"formula": "TiPdZn", "space_group": "P6_3/mmc", "property": "electric field gradients and quadrupole couplings", "method": {"name": "r²SCAN", "program": "our DFT code", "known_error": "In our tests on 74 crystals, none a known magnet or with a U, 83 quadrupole couplings lay typically 10% from the measured ones, but small ones can be far off, and in four salts with nearly degenerate d orbitals Fe's Mössbauer splittings were mostly 1.6 to 3 times too large."}, "notes": ["The gradients are for atoms at rest. Vzz is the tensor's principal value of largest size. A coupling is the size of eQVzz/h, for the isotope's tabulated quadrupole moment Q (Stone, IAEA, INDC(NDS)-0833, 2021).", "The gradient at Pd is what is left of large parts that cancel. In our repeats of gradients over 0.3 × 10²¹ V/m² that passed our other checks, our DFT code's and VASP's sizes differed by over a quarter at 3 of 36 sites of Pd and 12 of 55 of Pt."], "caution": "Some of these results are doubtful; see the notes after them.", "values": {"sites": {"Ti": {"Vzz_1e21_V_per_m2": 1.42, "asymmetry": 0.05, "isotope": "49Ti", "quadrupole_coupling_size_MHz": 8.46, "highest_NQR_line_MHz": 1.81}, "Pd": {"Vzz_1e21_V_per_m2": 7.42, "asymmetry": 0.02, "isotope": "105Pd", "quadrupole_coupling_size_MHz": 118, "highest_NQR_line_MHz": 35.5}, "Zn": {"Vzz_1e21_V_per_m2": 4.07, "asymmetry": 0.02, "Vzz_axis": "along c (towards a neighbouring Pd)", "isotope": "67Zn", "quadrupole_coupling_size_MHz": 12.0, "highest_NQR_line_MHz": 3.6}}}, "structure": {"cell": {"a": 4.415, "c": 5.241}, "sites": [["Ti", "2a", 0, 0, 0], ["Pd", "2c", "1/3", "2/3", 0.25], ["Zn", "2d", "1/3", "2/3", 0.75]], "relaxed_in": "r²SCAN", "starting_structure": "a guess, made by putting other elements into another crystal's structure, and relaxing or resizing it with learned potentials"}, "ground_state": {"method": "r²SCAN", "program": "our DFT code", "energy_above_hull_meV_per_atom": 0, "magnetic_order": "antiferromagnetic"}, "notes_on_the_results": {"notes": ["At Ti and Pd, a coarser mesh of k-points may change the gradient by up to a quarter, or by 0.04 × 10²¹ V/m² where it is small.", "The gradients are those of the magnetic state, whose order, uneven filling of the orbitals or slight distortion can give a site a gradient or an asymmetry that the structure's symmetry forbids. Where it makes a site's atoms differ, the largest is given. Vzz runs from +7.11 to +7.42 at Pd. An NQR line leaves out the hyperfine field of that order, which would split it.", "The remaining notes are on the crystal's structure and ground state.", "Learned potentials relaxed some other structures of this formula and put them higher, and DFT didn't calculate them, so one may still be lower.", "Only some starts reach its moments, and DFT often gives such a metal moments that the real one lacks, so this one's may not be real.", "In its magnetic order, a distortion shifts atoms by up to 0.02 Å, which is averaged out in the structure that is given."]}, "run_times": {"this_property": ["Our DFT code, r²SCAN single point with electric field gradients, 2 runs (12 atoms, spin-polarised): 49 s (540 k-points) and 74 s (1,080 k-points) on 16 vCPUs."]}}